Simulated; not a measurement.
{"material": "amorphous Ti₇₃Hf₂₇ oxide", "family": "amorphous high-κ oxides", "design": {"base": "Ti", "second": "Hf", "second_percent": 27, "third": null, "third_percent": 0, "fourth": null, "fourth_percent": 0, "nitrogen": 0}, "nominal_atomic_percent": {"Hf": 9.0, "O": 66.67, "Ti": 24.33}, "method": "The learned potential PET-MAD-S 1.6 cooled 6 melts of about 100 atoms (starting temperature 3500 to 4000 K) at 77 to 88 K/ps, with its pressure corrected to DFT's, to 45% of their starting temperature, and then to 300 K in a few ps. r²SCAN+rVV10 then relaxed each glass's atoms and volume at 0 K. Springs kept the hot anions from pairing. So fast a quench leaves more disorder than a real glass has, and the composition may really crystallise or unmix. VASP then calculated the cells in r²SCAN+rVV10 at one k-point, without spin. A cell counts as relaxed if no force is over 0.15 eV/Å. A learned potential proposes how the ions follow a strain or a field, and directions in which it slides are pinned. That can leave one cell's modulus a fifth too high. The moduli are Voigt's averages, an upper bound. Neighbours are counted within 1.32 times the cation's usual distance to its three nearest anions, and their means are over the cations. The mean bond length averages each kind of bond's median. The formation energy is from the elements' crystals and molecules, whose runs had their own cutoff and k-meshes, with no correction. The electrons' responses are plain r²SCAN's. The spectrum is of independent electrons on a finer mesh, with the empty bands raised by HSE06's shift. Tauc's line is fitted where α is 30,000 to 200,000 per cm, and no gap is given where it ends well below the cells' lowest transitions. The index is at 633 nm, from ε∞ in a finite field, with that spectrum's dispersion.", "check_against_measurements": {"summary": "Against measurements on dense films and bulk glasses of oxides and oxynitrides, this method's mean error, and its root-mean-square error in a change, were: density 1% low and 5% (45 cases); Young's modulus 18% low and 21% (29 cases); index 1% high and 3% (34 cases); dielectric constant κ 3% low and 37% (76 cases); Tauc gap 13% low and 23% (31 cases, and 1 with no value). Over amorphous materials of all sorts, they were 1% high and 2% for 50 bond lengths, and 1% high and 13% for 53 coordination numbers. No formation energy or thermal conductivity was compared.", "properties": {"density": {"bar": "met", "least_change_taken_as_resolved": "12%"}, "Young's modulus": {"bar": "missed, with an error in a change of 21% (23% among films), against a bar of 11% and 64% for predicting no change", "least_change_taken_as_resolved": "26%"}, "refractive index": {"bar": "missed, with an error in a change of 4.1% among films, against a bar of 3.5% and 19% for predicting no change", "least_change_taken_as_resolved": "7%"}, "dielectric constant κ": {"bar": "missed, with an error in a change of 37% (45% among films), against a bar of 15% and 90% for predicting no change", "least_change_taken_as_resolved": "57%"}, "Tauc gap": {"bar": "missed, with an error in a change of 23%, against a bar of 9% and 39% for predicting no change", "least_change_taken_as_resolved": "26%"}, "mean bond length": {"bar": "missed, with an error in a change of 2.7% among films, against a bar of 2% and 22% for predicting no change", "least_change_taken_as_resolved": "4%"}, "mean coordination number": {"bar": "missed, with an error in a change of 13% (15% among films), against a bar of 10% and 69% for predicting no change", "least_change_taken_as_resolved": "17%"}}}, "density_g_per_cm3": {"mean": 5.503, "standard_error": 0.057, "cells": 6}, "youngs_modulus_gpa": {"mean": 125.708, "standard_error": 5.348, "cells": 6}, "refractive_index": {"mean": 2.302, "standard_error": 0.013, "cells": 4}, "static_dielectric_constant": {"mean": 25.451, "standard_error": 1.712, "cells": 4}, "tauc_gap_ev": {"mean": 4.109, "standard_error": 0.042, "cells": 4}, "mean_coordination": {"mean": 5.884, "standard_error": 0.058, "cells": 6}, "mean_bond_length_angstrom": {"mean": 1.991, "standard_error": 0.003, "cells": 6}, "formation_energy_ev_per_atom": {"mean": -3.415, "standard_error": 0.002, "cells": 6}, "reuss_lower_bound_on_youngs_modulus_gpa": 111.768, "neighbours": {"Hf": {"O": {"number": 6.63, "median_distance_angstrom": 2.115}}, "O": {"Hf": {"number": 0.899, "median_distance_angstrom": 2.115}, "Ti": {"number": 2.043, "median_distance_angstrom": 1.936}}, "Ti": {"O": {"number": 5.607, "median_distance_angstrom": 1.936}}}, "spectrum": {"note": "Near and below the gap it includes the defect states that so fast a quench leaves.", "photon_energy_ev": [3.1, 3.6, 4.1, 4.6, 5.1, 5.6, 6.1, 6.6, 7.1], "epsilon_2": [0.0, 0.0, 0.044, 0.852, 3.271, 5.363, 5.963, 5.628, 5.488]}, "notes_on_the_results": {"remarks": ["HSE06's highest filled and lowest empty levels at Γ, which may be a defect's, lie 4.03, 4.24, 3.85, 4.03 eV apart in the cells. It puts the six levels on each side of the gap 1.19 eV further apart, on average, than r²SCAN does.", "Tauc's line is fitted to the cells' mean r²SCAN spectrum of independent electrons, raised by that much, where α is 30,000 to 200,000 cm⁻¹. α first reaches 10,000 cm⁻¹ at 4.25 eV and 100,000 cm⁻¹ at 4.75 eV.", "The cells' own indices are 2.323, 2.267, 2.295, 2.321, and those cells' mean density is 5.437 g/cm³."]}, "run_times": ["melt and quench on the learned potential PET-MAD-S 1.6 (with VASP's single points, to correct its pressure), 6 runs (99 to 102 atoms): 4,792 to 8,827 s each on 4 vCPUs (AMD EPYC, Intel Xeon).", "r²SCAN+rVV10 relaxation in VASP, 6 runs (99 to 102 atoms): 364 to 2,160 s each on 16 vCPUs (AMD EPYC, Intel Xeon).", "r²SCAN response to a field in VASP, 4 runs (99 to 102 atoms): 1,251 to 1,629 s each on 16 vCPUs (AMD EPYC).", "r²SCAN+rVV10 force constants in VASP, 4 runs (99 to 102 atoms): 734 to 1,668 s each on 16 vCPUs (AMD EPYC, Intel Xeon).", "r²SCAN+rVV10 elastic constants in VASP, 6 runs (99 to 102 atoms): 917 to 2,945 s each on 16 vCPUs (AMD EPYC, Intel Xeon).", "HSE06 levels in VASP, 4 runs (99 to 102 atoms): 288 to 509 s each on 16 vCPUs (AMD EPYC, Intel Xeon).", "r²SCAN optical spectrum in VASP, 4 runs (99 to 102 atoms): 940 to 1,114 s each on 16 vCPUs (AMD EPYC, Intel Xeon)."]}